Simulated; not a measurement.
{"formula": "BiTeI", "space_group": "P2_1/m", "property": "point defect", "of": {"defect": "interstitial I"}, "method": {"name": "HSE06 supercell at one k-point, with the atoms held where r²SCAN+rVV10 left them after a search in PBEsol, and corrected for its size", "program": "VASP 6.6.1, with our DFT code for the band gap and the permittivities, and pydefect 0.10.1 for the correction"}, "notes": ["Charges from +1 to −1 were calculated, in a supercell of 48 atoms whose images lie 13.5 Å apart. There, at one mean-value k-point, away from Γ, VASP relaxed nine defect structures with PBEsol, and then, with r²SCAN+rVV10, the best at each charge that the defect held. A relaxation stops, often at its first step in the second functional, once it is predicted to gain under 4 meV more in the first or 8 meV in the second, and that gain is counted. One that runs out of steps may have up to 50 meV left. The size correction (after Kumagai and Oba) uses a static permittivity of 8 to 36 by axis.", "Only its likeliest places were calculated, so a lower one may have been missed. Only the nearest neighbours are listed, so longer bonds may be left out.", "The remaining notes are on the crystal's structure and ground state.", "Without spin–orbit coupling, the gap in r²SCAN+rVV10 of a compound of Pb, Bi or Po can be far wider than the real one, as it is in PbTe and Bi₂Te₃.", "With spin–orbit coupling a gap in r²SCAN+rVV10 is usually too narrow, so it needn't be nearer the real one than the gap without."], "caution": "Some of these results are doubtful; see the notes after them.", "values": {"host_band_gap_eV": 1.73, "stable_charges": null, "transition_levels": [{"charges": "+1/-1", "above_valence_band_eV": null, "below_conduction_band_eV": null}]}, "structure": {"cell": {"a": 6.97, "b": 4.36, "c": 7.677, "beta": 90.81}, "sites": [["Bi", "2e", 0.0129, 0.25, 0.2288], ["Te", "2e", 0.7359, 0.25, 0.9208], ["I", "2e", 0.273, 0.25, 0.5887]], "relaxed_in": "r²SCAN+rVV10", "starting_structure": "a calculated one from the Alexandria database"}, "ground_state": {"method": "r²SCAN+rVV10", "program": "our DFT code", "energy_above_hull_meV_per_atom": 10, "magnetic_order": "none"}, "notes_on_the_results": {"notes": ["VASP then ran HSE06 on two of the defect's structures and on the perfect cell, with the atoms held. Those are the states that were stable in r²SCAN or might become so, and the hybrid hasn't tested any other charge. The valence-band top is the perfect cell's highest level, moved by r²SCAN's step from its k-point to the true top, and the gap of 1.7 eV is HSE06's by our DFT code. These values leave out spin–orbit coupling, which narrows the ground state's gap by 1.02 eV.", "As the Fermi level rises through the gap, the defect's charge seems to go from +1 to −1. (+1/−1) isn't settled: at a charge of 0, the search for a trapped electron found only one that has at most a quarter of its orbital on any one atom, and whose depth this method can't give. Whatever that state's energy, the charges +1 and −1 cross 1.14 eV above the valence-band top and 0.59 eV below the conduction-band bottom, so the donor level is at least that deep. The charge of −1 may not be stable at all, since the state at a charge of 0 may lie lower.", "Counting from the valence-band top, the study from r²SCAN+rVV10's energies, in the same gap, has (+1/−1) unsettled at 1.14 eV.", "At a charge of −1, it has 2 Bi at 3.26 to 3.33 Å, 3 Te at 3.38 Å and 3 I at 3.46 to 3.49 Å. At a charge of +1, it has 2 Te at 2.82 to 3.36 Å and 1 Bi at 3.02 Å, and one Te atom has moved 1.4 Å away from it.", "The remaining notes are on the crystal's structure and ground state.", "The crystal lies 10 meV per atom above another structure of this formula, one from the Materials Project in space group P3m1."], "on_the_method": {"known_error": "This sort of defect wasn't checked systematically, but donors' levels deeper than 0.1 eV were 0.3 eV from measured ones on average, and anion vacancies' 0.5 eV."}}, "run_times": {"this_property": ["Our DFT code, r²SCAN single point, 2 runs (6 atoms): 10 s (48 k-points) and 14 s (168 k-points) on 4 vCPUs (Intel Xeon).", "Our DFT code, r²SCAN single point with band energies, 4 runs (6 atoms): from 11 s (105 k-points, bands at 4 k-points) to 26 s (48 k-points, bands at 95 k-points) on 4 vCPUs (Intel Xeon), summing to 65 s.", "Our DFT code, HSE06 single point with band energies (6 atoms, 48 k-points, bands at 5 k-points): 60 s on 16 vCPUs (AMD EPYC).", "Our DFT code, r²SCAN DFPT Γ-point phonons, permittivity and Born charges with their ground state (6 atoms, 72 k-points, 270-point k-mesh for the density and further k-points of its own for the field's response): 55 s on 16 vCPUs (AMD EPYC).", "pydefect, finite-size charge corrections, 14 runs: 2 to 4 s each on 4 vCPUs, summing to 42 s.", "Its runs, timed or not, include those on the perfect crystal, and the semilocal search for the defect's structures."]}}